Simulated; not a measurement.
{"formula": "Ba2Y(CO3)2F3", "space_group": "Pbcn", "property": "point defect", "of": {"defect": "F vacancy", "site": ["F", "4c", 0, 0.1003, 0.25]}, "method": {"name": "HSE06 supercell at one k-point, with the atoms held where r²SCAN left them after a search in PBEsol, and corrected for its size", "program": "VASP 6.6.1, with our DFT code for the band gap and the permittivities, and pydefect 0.10.1 for the correction", "known_error": "Seven anion vacancies' levels were 0.5 eV from measured ones on average."}, "notes": ["Charges from +1 to −3 were calculated, in a supercell of 112 atoms whose images lie 11.7 Å apart. There, at one mean-value k-point, away from Γ, VASP relaxed twelve defect structures with PBEsol, and then, with r²SCAN, the best at each charge that the defect held. A relaxation stops, often at its first step in the second functional, once it is predicted to gain under 4 meV more in the first or 8 meV in the second, and that gain is counted. One that runs out of steps may have up to 50 meV left. The size correction (after Kumagai and Oba) uses a static permittivity of 7.8 to 9.8 by axis. Of two sites it is on the one that is lowest at a charge of +1, by 0.59 eV in PBEsol. Its other charges were started only there, and on another site its levels may differ.", "A charge more negative than −1 would be unusual for this defect, and isn't counted.", "Only the nearest neighbours are listed, so longer bonds may be left out.", "The remaining notes are on the crystal's structure and ground state.", "The gap in r²SCAN is typically 20 to 30% too narrow, by our tests."], "caution": "Some of these results are doubtful; see the notes after them.", "structure": {"cell": {"a": 9.467, "b": 6.96, "c": 11.805}, "sites": [["Ba", "8d", 0.1203, 0.2382, 0.0711], ["Y", "4c", 0, 0.7726, 0.25], ["C", "8d", 0.1943, 0.4795, 0.3204], ["O", "8d", 0.0894, 0.4797, 0.8862], ["O", "8d", 0.1876, 0.4562, 0.7176], ["O", "8d", 0.202, 0.1197, 0.8552], ["F", "4c", 0, 0.1003, 0.25], ["F", "8d", 0.0941, 0.1504, 0.578]], "relaxed_in": "r²SCAN", "starting_structure": "a measured one from the Crystallography Open Database"}, "values": {"host_band_gap_eV": 7.36, "stable_charges": [1, 0, -1], "further_charges_may_be_stable": true, "transition_levels": [{"charges": "+1/0", "above_valence_band_eV": 5.41, "below_conduction_band_eV": 1.95}, {"charges": "0/-1", "above_valence_band_eV": 6.07, "below_conduction_band_eV": 1.3}]}, "ground_state": {"method": "r²SCAN", "program": "our DFT code", "energy_above_hull_meV_per_atom": 0, "magnetic_order": "none"}, "notes_on_the_results": {"notes": ["VASP then ran HSE06 on five of the defect's structures and on the perfect cell, with the atoms held. Those are the states that were stable in r²SCAN or might become so, and the hybrid hasn't tested any other charge. The valence-band top is the perfect cell's highest level, moved by r²SCAN's step from its k-point to the true top, and the gap of 7.4 eV is HSE06's by our DFT code.", "The study in r²SCAN has these doubts. At a charge of −3, but for the move of the conduction-band bottom to HSE06's, electrons are bound hardly more deeply than in the perfect crystal, if at all, and may lie on the host. So that charge isn't counted. With the Fermi level at the conduction-band bottom, O on F's site and a distant vacancy of O together cost 1.3 eV less, so there this vacancy may turn into such a pair. Whether a charge more negative than −1 is stable isn't known, since that turns on an energy that this method can't give. The hybrid ran only on its structures, so a level beside a charge of −3 isn't settled here either.", "As the Fermi level rises through the gap, the defect's charge seems to go from +1 to 0, then −1, then −3. (+1/0) lies 5.41 eV above the valence-band top and 1.95 eV below the conduction-band bottom. (0/−1) lies 6.07 eV above the valence-band top and 1.30 eV below the conduction-band bottom. (−1/−3) isn't settled, and came out 6.49 eV above the valence-band top and 0.87 eV below the conduction-band bottom. It takes more than one electron at once, but there the charge −2 lies 0.07 eV higher, so near that a negative U isn't shown.", "Counting from the valence-band top, the study from r²SCAN's energies, in the same gap, has (+1/0) at 5.29 eV; (0/−1) at 5.91 eV; (−1/−3) at 6.31 eV. Not all of that study's levels are settled.", "At a charge of +1, its nearest Y (at first 2.28 Å away) moves about 0.2 Å outwards, its 2 nearest Ba (at first 2.58 Å away) move about 0.1 Å outwards, and its 2 nearest O (at first 2.75 Å away) move about 0.5 Å inwards. At a charge of 0, with one unpaired electron and 50% of the atoms' spin on one Y, its nearest Y (at first 2.28 Å away) moves about 0.05 Å outwards, its 2 nearest Ba (at first 2.58 Å away) move by under 0.05 Å on average, and its 2 nearest O (at first 2.75 Å away) move about 0.1 Å inwards. At a charge of −1, its nearest Y (at first 2.28 Å away) moves about 0.2 Å outwards, its 2 nearest Ba (at first 2.58 Å away) move about 0.1 Å inwards, and its 2 nearest O (at first 2.75 Å away) move about 0.35 Å inwards. At a charge of −3, one O atom nearby moves 1.2 Å towards the site, and then has 1 C at 1.54 Å and 1 Y at 2.24 Å.", "At a charge of −3, HSE06 leaves a force of 1.5 eV/Å, net of any in the perfect cell, on an atom, so that state might gain up to some tenths of an eV by relaxing.", "At a charge of −3 the defect has more electrons than its kind usually holds. The extra electrons may be trapped on the host's atoms beside it, and no run shows whether they would be lower if trapped far away.", "In the study in r²SCAN, the last electron at a charge of −1 is bound hardly more deeply, if at all, than one that traps itself in the perfect crystal, which gains 1.87 eV with its self-interaction avoided. So it may belong or pass to the host, and that charge may not be stable. HSE06 often makes so wide a gap too narrow, by a few tenths of an eV or, in the widest, by over 2 eV, so levels may lie further from one edge or both than is given, and one just inside the true gap may be missed."]}, "run_times": {"this_property": ["Our DFT code, r²SCAN single point (56 atoms, 12 k-points): 17 s on 4 vCPUs (AMD EPYC 9R45).", "Our DFT code, HSE06 single point with band energies (56 atoms, 8 k-points, bands at 5 k-points): 6.5 min on 32 vCPUs (AMD EPYC).", "Our DFT code, r²SCAN single point with band energies (56 atoms, 45 k-points, bands at 4 k-points): 25 s on 16 vCPUs (AMD EPYC).", "Our DFT code, r²SCAN DFPT Γ-point phonons, permittivity and Born charges with their ground state (56 atoms, 12 k-points, further k-points of its own for the field's response): 4.3 min on 16 vCPUs (AMD EPYC).", "pydefect, finite-size charge corrections, 17 runs: 2 to 3 s each on 4 vCPUs (AMD EPYC), summing to 41 s.", "Its runs, timed or not, include those on the perfect crystal, and the semilocal search for the defect's structures."]}}